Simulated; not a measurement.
{"formula": "AgCuGa2Te2Se2", "space_group": "C2", "property": "point defect", "of": {"defect": "Te on Se's site"}, "method": {"name": "r²SCAN+rVV10 supercell at one k-point, searched from several starting structures in PBEsol, corrected for its size, and set against HSE06's band edges", "program": "VASP 6.6.1, with our DFT code for the band edges and the permittivity, and pydefect 0.10.1 for the correction", "known_error": "This sort of defect wasn't checked systematically, but donors' levels deeper than 0.1 eV were 0.4 eV from measured ones on average, and anion vacancies' 0.6 eV; formation energies were 0.5 eV off for Schottky and Frenkel pairs, nearly all in halides, and a like calculation of neutral oxygen vacancies was 0.8 eV off."}, "notes": ["Charges from +2 to −2 were calculated, in a supercell of 48 atoms whose images lie 11.1 Å apart. There, at one mean-value k-point, away from Γ, VASP relaxed 15 defect structures with PBEsol, and then, with r²SCAN+rVV10, the best at each charge that the defect held. A relaxation stops, often at its first step in the second functional, once it is predicted to gain under 4 meV more in the first or 8 meV in the second, and that gain is counted. One that runs out of steps may have up to 50 meV left. The size correction (after Kumagai and Oba) uses a static permittivity of 12.0 to 12.6 by axis.", "An electron that might trap itself beside it wasn't sought. Only the nearest neighbours are listed, so longer bonds may be left out.", "The remaining notes are on the crystal's structure and ground state.", "r²SCAN+rVV10 puts Cu's and Ag's filled d levels too high, so such a compound's gap is typically 0.6 to 1.1 eV too narrow, and can close.", "With spin–orbit coupling a gap in r²SCAN+rVV10 is usually too narrow, so it needn't be nearer the real one than the gap without."], "caution": "Some of these results are doubtful; see the notes after them.", "values": {"host_band_gap_eV": 1.19, "stable_charges": [0], "transition_levels": [], "formation_energy_with_fermi_level_at_valence_band_top_eV": {"0": -0.07}, "formation_energy_with_fermi_level_in_mid_gap_eV": -0.07, "growth_for_these_energies": {"favours_the_defect": "most", "chemical_potentials_from_elements_at_0_K_eV": {"Te": 0.0, "Se": -0.48}, "in_equilibrium_with": ["the phases into which the crystal would decompose, in its place", "solid CuGaSe₂ from the Materials Project", "solid CuGaTe₂ from the Materials Project"]}, "opposite_growth": {"chemical_potentials_from_elements_at_0_K_eV": {"Te": 0.0, "Se": -0.43}, "in_equilibrium_with": ["the phases into which the crystal would decompose, in its place", "solid AgGaTe₂ from the Materials Project", "solid Ag₂Te from the Materials Project", "solid Ga₂Se₃ from the Materials Project"], "adds_to_formation_energy_eV": 0.05}}, "structure": {"cell": {"a": 8.38, "b": 11.56, "c": 5.911, "beta": 134.21}, "sites": [["Ag", "2a", 0, 0, 0], ["Cu", "2b", 0, 0.7792, 0.5], ["Ga", "2a", 0, 0.5096, 0], ["Ga", "2b", 0, 0.2717, 0.5], ["Te", "4c", 0.2378, 0.6477, 0.9853], ["Se", "4c", 0.2315, 0.3855, 0.466]], "relaxed_in": "r²SCAN+rVV10", "starting_structure": "a calculated one from the Materials Project"}, "ground_state": {"method": "r²SCAN+rVV10", "program": "our DFT code", "energy_above_hull_meV_per_atom": 34, "magnetic_order": "none"}, "notes_on_the_results": {"notes": ["Aligned by the mean electrostatic potential, HSE06's valence-band top lies 0.37 eV below r²SCAN+rVV10's, and its conduction-band bottom 0.23 eV above r²SCAN+rVV10's, whose gap is 0.59 eV with the supercell's settings. These values leave out spin–orbit coupling, which narrows the ground state's gap by 0.12 eV. Unless it is said below, a deep level stays put while those edges move, so its depth changes by that edge's shift.", "The defect is neutral at every Fermi level, with no level in the gap.", "At a charge of 0, it has 1 Cu at 2.57 Å, 2 Ga at 2.60 to 2.63 Å and 1 Ag at 2.72 Å, where Se had 2 Ga at 2.45 Å, 1 Cu at 2.45 Å and 1 Ag at 2.62 Å.", "These energies put the crystal 34 meV per atom above its competing phases of other formulas, so it is taken as level with them, which narrows the chemical potentials' range or fixes them.", "When neutral it costs about nothing, so it mixes freely with the host."]}, "run_times": {"this_property": ["Our DFT code, r²SCAN single point, 2 runs (8 atoms): 11 s (48 k-points) and 45 s (200 k-points) on 4 vCPUs (Intel Xeon).", "Our DFT code, r²SCAN single point with band energies, 3 runs (8 atoms): from 13 s (112 k-points, bands at 4 k-points) to 39 s (120 k-points, bands at 180 k-points) on 4 vCPUs, summing to 75 s.", "Our DFT code, HSE06 single point with band energies (8 atoms, 75 k-points, bands at 2 k-points): 1.9 min on 16 vCPUs (Intel Xeon 6975P-C).", "Our DFT code, r²SCAN DFPT Γ-point phonons, permittivity and Born charges with their ground state (8 atoms, 200 k-points, further k-points of its own for the field's response): 2.9 min on 16 vCPUs (AMD EPYC).", "pydefect, finite-size charge corrections, 12 runs: 1 to 2 s each on 4 vCPUs (AMD EPYC), summing to 22 s.", "Its runs, timed or not, include those on the perfect crystal, and any on an element, but not those behind its hull of competing phases."]}}